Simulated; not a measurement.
{"formula": "CaPt(PO4)2", "space_group": "P-3", "property": "band gap under pressure", "method": {"name": "r²SCAN, from cells of slightly less and more volume with the shape and atoms relaxed, at 0 K", "program": "dft", "known_error": "In our tests of r²SCAN on nine mostly stiff crystals without moments, the gap's dE/d ln V was on average 1.0 eV from the measured one and its dE/dP 7 meV per GPa, though a soft crystal's error per GPa can be many times that."}, "notes": ["The slopes leave out spin–orbit coupling, which can change them.", "The remaining notes are on the crystal's structure and ground state.", "In our tests on compounds of Rh, Ir, Pd, Pt or Au with oxygen or a halogen, the gap in r²SCAN was typically 30 to 50% narrower than HSE06's, which may itself be too wide."], "structure": {"cell": {"a": 4.709, "c": 7.213}, "sites": [["Ca", "1a", 0, 0, 0], ["Pt", "1b", 0, 0, 0.5], ["P", "2d", "1/3", "2/3", 0.2553], ["O", "2d", "1/3", "2/3", 0.0465], ["O", "6g", 0.0369, 0.3375, 0.3206]], "relaxed_in": "r²SCAN", "starting_structure": "a calculated one from the Alexandria database"}, "values": {"gap_slope_with_pressure_meV_per_GPa": 24.7, "gap_slope_with_log_volume_eV": -1.81, "least_direct_gap_slope_with_log_volume_eV": -1.68, "hydrostatic_bulk_modulus_GPa": 73.3}, "ground_state": {"method": "r²SCAN", "program": "dft", "energy_above_hull_meV_per_atom": 62, "band_gap_eV": 2.99, "band_gap_with_spin_orbit_eV": 2.95, "magnetic_order": "none"}, "notes_on_the_results": {"notes": ["With 2% less and more volume (steps of 0.02 in ln V), and the shape and atoms relaxed, the pressure changes by +1.55 and −1.38 GPa, which is a bulk modulus of 73.3 GPa. Each 1% of volume changes a by 0.29% and c by 0.42%.", "The r²SCAN gap changes by +37 meV when squeezed and by −36 meV when stretched, so dE/d ln V is −1.81 eV and dE/dP is 24.7 meV per GPa.", "The least direct gap changes by +34 meV when squeezed and by −33 meV when stretched, so its dE/d ln V is −1.68 eV and its dE/dP is 22.9 meV per GPa."]}, "run_times": {"this_property": ["r²SCAN relaxation in a fixed cell, 5 runs (12 atoms, 320 k-points): from 6 s (2 steps) to 13 s (6 steps) on 16 vCPUs (AMD EPYC), summing to 50 s.", "r²SCAN single point with band energies, 3 runs (12 atoms, 81 k-points, bands at 35 k-points): 9 to 12 s each on 4 vCPUs (AMD EPYC), summing to 31 s.", "Together these used 15 vCPU-minutes."]}}